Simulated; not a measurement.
{"formula": "RhAuZn4", "space_group": "Immm", "property": "Mössbauer parameters", "of": {"nucleus": "197Au"}, "method": {"name": "r²SCAN", "program": "dft", "known_error": "Those of linear gold(I) were 11 to 38% too small, and those of square-planar gold(III) up to 1.9 mm/s off, most of all where the measured one is near zero."}, "notes": ["Spin–orbit coupling is left out, which can move the gradients at and beside Au. In our tests it moved some heavy elements' by next to nothing, and Bi's in Bi₂Se₃ by over half."], "values": {"sites": {"Au": {"isomer_shift_mm_per_s": null, "quadrupole_splitting_mm_per_s": -2.97, "Vzz_1e21_V_per_m2": -27.7, "asymmetry": 0.25, "Vzz_axis": "along b (towards a neighbouring Rh)"}}}, "structure": {"cell": {"a": 4.183, "b": 5.477, "c": 7.427}, "sites": [["Rh", "2a", 0, 0, 0], ["Au", "2d", 0.5, 0, 0.5], ["Zn", "8l", 0, 0.2575, 0.3347]], "relaxed_in": "r²SCAN", "starting_structure": "a calculated one from the Alexandria database"}, "ground_state": {"method": "r²SCAN", "program": "dft", "energy_above_hull_meV_per_atom": 73, "magnetic_order": "none"}, "notes_on_the_results": {"notes": ["The parameters are for atoms at rest. Velocities are for the γ ray of 77.3 keV. The splitting has the sign of eQVzz, for the ground level's tabulated quadrupole moment Q of +547 mb (Stone, IAEA, INDC(NDS)-0833, 2021).", "At Au the isomer shift comes out as +2.06 mm/s.", "By Löwdin's projections in the DFT code, Au's d orbitals hold 9.75 electrons, and dxy + dx²−y² − (dxz + dyz)/2 − dz² is +0.04, with z along the axis of Vzz. These counts move charge from anions to cations, so they compare only between sites with like neighbours, and to about 0.03 electron. A positive imbalance makes Vzz more positive, but uneven p orbitals, which aren't counted, often outweigh it.", "The isomer shift is against a source in Pt, from the density at the nucleus by a straight line that is fitted to the measured shifts of 12 sites. It misses those by nearly a fifth of their range, so the shift isn't given as a value."]}, "run_times": {"this_property": ["r²SCAN single point with electric field gradients (6 atoms, 4,800 k-points): 71 s on 4 vCPUs (Intel Xeon).", "r²SCAN single point with electric field gradients on a coarser k-mesh as a check (6 atoms, 2,304 k-points): 17 s on 4 vCPUs (Intel Xeon).", "r²SCAN single point (6 atoms, 1,152 k-points): 30 s on 4 vCPUs (AMD EPYC).", "Together these used 7.9 vCPU-minutes."]}}